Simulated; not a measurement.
{"formula": "Y6Pd5Ga", "space_group": "Cmmm", "property": "optical response and colour of a metal", "method": {"name": "r²SCAN", "program": "dft", "known_error": "In our tests on 21 metals, its reflectance near 633 nm missed the measured one by 4 percentage points in the median, but by 19 to 28 in copper, TiN and AuAl₂, and in an earlier test by 38 in VN."}, "notes": ["The spectrum is that of independent particles, without local fields or spin–orbit coupling. The free electrons' damping isn't calculated, but taken as 0.1 eV. The transitions between bands are smeared by 0.1 eV, and their lifetimes, which would smooth peaks and dips, are left out.", "A reflectance is a flat surface's at normal incidence, and the colour is that of its mirror reflection in daylight. They and ε are means over polarisations. The film is free-standing and has that mean ε, and the sunlight is AM1.5G. The sphere is far smaller than the wavelength, and a value for a range is a mean over photon energy. The dip is the lowest clear local minimum from 390 to 750 nm, and its place is only rough.", "The lowest plasmon is taken as the first energy at which ε₁ rises through zero with an ε₂ under 2, or under 5 if that zero is sharp. The strongest peak of energy loss can lie far higher. Over 8 eV ε₁ often grazes zero, so the plasmon can be many eV wide, and another zero could have counted. Its energy hasn't been tested against measurement."], "values": {"unscreened_plasma_energy_of_free_electrons_eV": 4.23, "least_unscreened_plasma_energy_over_polarisations_eV": 3.88, "polarisation_of_plasmon_and_onset": "along a", "lowest_plasmon_eV": 11.41, "interband_onset_eV": null, "reflectance_percent": {"450 nm": 30, "550 nm": 42, "633 nm": 53, "650 nm": 56}, "permittivity_at_633_nm": {"ε1": -4.2, "ε2": 7.8}, "dip_in_reflectance": {"wavelength_nm": 420, "reflectance_percent": 28}, "interband_ε2": {"0.5 eV": 67, "0.75 eV": 37, "1 eV": 22, "1.25 eV": 13, "1.5 eV": 10, "2 eV": 7.5, "3 eV": 6.2, "5 eV": 11}, "plasmonic_quality_−ε1/ε2_at_633_nm": 0.53, "colour_CIELAB": {"L*": 72, "a*": 4, "b*": 16, "C*": 16}, "sunlight_absorbed_by_an_opaque_piece_percent": 40, "daylight_through_a_10_nm_film_percent": 50, "width_of_hyperbolic_range_eV": 0.0, "absorption_of_a_small_sphere_in_water_um2_per_um3": {"400 to 700 nm": 30, "700 to 1350 nm": 7.3}, "mean_interband_ε2_from_800_to_2500_nm": 26}, "structure": {"cell": {"a": 4.98, "b": 14.958, "c": 6.991}, "sites": [["Y", "4k", 0, 0, 0.2443], ["Y", "8n", 0, 0.3315, 0.25], ["Pd", "2b", 0.5, 0, 0], ["Pd", "4i", 0, 0.1685, 0], ["Pd", "4j", 0, 0.1572, 0.5], ["Ga", "2c", 0.5, 0, 0.5]], "relaxed_in": "r²SCAN", "starting_structure": "a calculated one from the Alexandria database"}, "ground_state": {"method": "r²SCAN", "program": "dft", "energy_above_hull_meV_per_atom": 55, "magnetic_order": "none"}, "notes_on_the_results": {"notes": ["The free electrons' plasma energy is 4.23 eV (4.4 along a, 3.9 along b and 4.4 along c). The plasmon is given for light polarised along a, where the crystal conducts best. That polarisation's ε₁ first rises through zero at 2.37 eV, but with an ε₂ of 6.1 that is too damped to count as a plasmon. The lowest zero that is sharp, or has little loss, is the plasmon at 11.41 eV.", "Up to 8 eV, the mean ε₂ of the transitions between bands has a local peak of 12 at 4.8 eV. For light polarised along a, the ε₂ of the transitions between bands is already over 1 at 0.3 eV, the lowest energy that is looked at, so no onset is given. A clear window, in which it stays under 1 just above the plasmon, is looked for only where the plasmon lies under 5 eV.", "At 633 nm, depending on the polarisation, it reflects 54% along a, 57% along b and 50% along c, a contrast of 7 points.", "Between 0.5 and 5 eV, a small sphere of it in water absorbs with its most prominent peak at 2.62 eV, where its cross-section for each volume is 34 μm² per μm³ and ε is −0.41 + 6.3i for the polarisation that absorbs most. By 5 eV that cross-section has risen further, to 46. The sphere's plasmon needs ε₁ near −3.5 and a small ε₂.", "From 2.37 eV to 2.67 eV, ε₁ is negative for one polarisation and positive for another, and that is the widest of several such stretches. But to count as hyperbolic it has to be larger in size than ε₂ in both, and no such range is 0.05 eV wide. Within that stretch it comes nearest at 2.60 eV, where ε is 0.52 + 6.4i along a, −0.06 + 6.1i along b and −0.55 + 6.4i along c."]}, "run_times": {"this_property": ["r²SCAN single point with independent-particle optics (12 atoms, 216 k-points, 108-point k-mesh for the optics, 216 bands, k·p interpolation between the k-points): 5.2 min on 4 vCPUs (Intel Xeon)."]}}